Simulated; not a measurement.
{"formula": "YZrAg4", "space_group": "P4/mmm", "property": "relaxed structure and formation energy", "method": {"name": "r²SCAN", "program": "dft", "known_error": "On alloys and other crystals with few anions or none in our tests, it missed measured formation enthalpies by 0.05 eV per atom and volumes by 1.5% on average. Its competing phases and elements may have used any of our builds. Put on one zero, their energies agreed within 0.13 meV per atom in nine of ten, but about one magnetic run in fifty ended in another state."}, "notes": ["A learned potential took the relaxation's first steps, and DFT finished it. No distortion of lower symmetry was looked for, except any that an order of spins or orbitals brings, so the crystal may be unstable against one.", "The hull is built from a list of measured and predicted phases of these elements, in the same method. Most of those were relaxed by a learned potential and then loosely by DFT, which in a few left the potential's cell as it was.", "In our tests the cohesive energies of 22 transition metals missed by 0.4 eV per atom on average, and a compound carries its elements' errors in proportion.", "The states at the Fermi level are averaged over about 0.1 eV.", "A label such as Ag1 counts that element's sites, in the structure's order.", "The formation energy is relative to hcp Y (ferromagnetic in r²SCAN, unlike the real metal; the moments lower that metal by about 40 meV per Y atom), ω-Zr (lower in r²SCAN than its usual form) and fcc Ag.", "Our list of phases has no other structure of this formula, so none was compared.", "r²SCAN can give a metal moments that are too large, or that the real one lacks, and can choose the wrong order."], "caution": "Some of these results are doubtful; see the notes after them.", "structure": {"cell": {"a": 3.62, "c": 9.146}, "sites": [["Y", "1a", 0, 0, 0], ["Zr", "1d", 0.5, 0.5, 0.5], ["Ag", "2g", 0, 0, 0.3353], ["Ag", "2h", 0.5, 0.5, 0.1801]], "relaxed_in": "r²SCAN", "before_relaxation": {"source": "a calculated one from the Open Quantum Materials Database", "space_group": "P4/mmm", "cell": {"a": 3.648, "c": 9.181}, "sites": [["Y", "1a", 0, 0, 0], ["Zr", "1d", 0.5, 0.5, 0.5], ["Ag", "2g", 0, 0, 0.3359], ["Ag", "2h", 0.5, 0.5, 0.1779]]}}, "values": {"formation_energy_eV_per_atom": -0.177, "energy_above_hull_meV_per_atom": 38, "cohesive_energy_eV_per_atom": 3.73, "band_gap_eV": 0.0, "states_at_fermi_level_per_eV_per_atom": 0.3, "unenhanced_sommerfeld_coefficient_mJ_per_K2_per_mol_of_atoms": 0.7, "density_g_per_cm3": 8.47, "volume_Å3_per_atom": 19.98, "magnetic_order": "antiferromagnetic", "kind_of_order_is_decided_in_this_method": false, "net_moment_μB_per_formula_unit": 0.0, "dimensions_of_bonding": 3, "is_polar": false, "nearest_neighbours_Å": {"Ag–Ag": 2.93, "Zr–Ag": 2.93, "Y–Ag": 3.04}, "neighbours": {"Y": "10 Ag (8 at 3.04 and 2 at 3.07 Å) and 4 Y at 3.62 Å", "Zr": "10 Ag (2 at 2.93 and 8 at 2.97 Å) and 4 Zr at 3.62 Å", "Ag1": "5 Ag (4 at 2.93 and 1 at 3.01 Å), 4 Zr at 2.97 Å and 1 Y at 3.07 Å", "Ag2": "1 Zr at 2.93 Å, 5 Ag (4 at 2.93 and 1 at 3.29 Å) and 4 Y at 3.04 Å"}, "lowest_mixture_of_other_formulas": [{"formula": "Y14Ag51", "space_group": "P-6", "share_of_atoms": 0.471, "formation_energy_eV_per_atom": -0.239, "structure_is_from": "the Materials Project"}, {"formula": "ZrAg", "space_group": "P4/nmm", "share_of_atoms": 0.333, "formation_energy_eV_per_atom": -0.123, "structure_is_from": "the Materials Project"}, {"formula": "YAg2", "space_group": "I4/mmm", "share_of_atoms": 0.196, "formation_energy_eV_per_atom": -0.315, "structure_is_from": "the Materials Project"}], "energy_above_that_mixture_meV_per_atom": 38}, "notes_on_the_results": {"notes": ["The magnetic order is undecided, since the lowest states are too close to rank with confidence.", "Its electrons could fill whole bands, but these overlap the next by at least 1.58 eV."]}, "run_times": {"relaxation_and_ground_state": ["The learned potential PET-MAD, first guess at the structure, which DFT may not use (6 atoms): 19 s on 4 vCPUs (AMD EPYC).", "r²SCAN single point, 11 runs: from 7 s (6 atoms, 256 k-points, light settings) to 38 s (6 atoms, 784 k-points, spin-polarised) on 4 vCPUs (AMD EPYC), summing to 4.2 min.", "r²SCAN single point, 2 runs (spin-polarised): 15 s (24 atoms, 81 k-points, light settings) and 17 s (12 atoms, 392 k-points) on 16 vCPUs (AMD EPYC).", "r²SCAN relaxation (6 atoms, 294 k-points, spin-polarised, 5 steps): 10 s on 16 vCPUs (AMD EPYC).", "r²SCAN single point with band energies (12 atoms, 392 k-points, bands at 124 k-points, spin-polarised): 36 s on 16 vCPUs (AMD EPYC).", "Together these used 39 vCPU-minutes."]}}